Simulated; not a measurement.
{"formula": "Ba2Pd6GaBi", "space_group": "C2/m", "property": "Bader charges", "method": {"name": "r²SCAN, with Bader's analysis of the density", "program": "our DFT code", "known_error": "In our tests on over 100 crystals, our DFT code's and VASP's mean charges of an element differed by 0.01 e in the median, and by about 0.3 e at most, in perchlorates, where our DFT code's match a calculation with all the electrons."}, "notes": ["Sites are numbered by element in the order of the structure's list, and are given only where an element's atoms differ by 0.05 e or more.", "A Bader charge is not an oxidation state: in a salt it's usually smaller, and in an alloy it also counts how the atoms share the space.", "Our own script averages the atoms' charges, and gives any maximum of the density on a bond between two like atoms of a non-metal or metalloid to those atoms.", "Electrons between the atoms, as in an electride, count as an atom's unless the density has a maximum there.", "The values leave out spin–orbit coupling."], "structure": {"cell": {"a": 12.433, "b": 5.736, "c": 8.676, "beta": 130.39}, "sites": [["Ba", "4i", 0.2583, 0, 0.7154], ["Pd", "4i", 0.2438, 0, 0.1072], ["Pd", "8j", 0.0274, 0.2412, 0.7857], ["Ga", "2a", 0, 0, 0], ["Bi", "2d", 0, 0.5, 0.5]], "relaxed_in": "r²SCAN", "starting_structure": "a calculated one from the Alexandria database"}, "values": {"mean_charges_e": {"Ba": 1.34, "Pd": -0.5, "Ga": 0.4, "Bi": -0.07}, "charges_of_unlike_sites_e": {"Pd1": -0.43, "Pd2": -0.54}, "mean_basin_volumes_Å3": {"Ba": 27.4, "Pd": 22.7, "Ga": 15.8, "Bi": 28.8}}, "ground_state": {"method": "r²SCAN", "program": "our DFT code", "energy_above_hull_meV_per_atom": 65, "magnetic_order": "none"}, "run_times": {"this_property": ["Our DFT code, r²SCAN single point with Bader charges (10 atoms, 384 k-points): 18 s on 16 vCPUs (AMD EPYC)."]}}